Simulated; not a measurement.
{"formula": "BaAuAl2Ge", "space_group": "I4mm", "property": "relaxed structure and formation energy", "method": {"name": "r²SCAN", "program": "our DFT code", "known_error": "On alloys and other crystals with few anions or none in our tests, it missed measured formation enthalpies by 0.05 eV per atom and volumes by 1.5% on average. Its competing phases and elements may have used one too. Put on one zero, their energies agreed within 0.13 meV per atom in nine of ten, but about one magnetic run in fifty ended in another state."}, "notes": ["A learned potential took the relaxation's first steps, and DFT finished it. No distortion of lower symmetry was looked for, except any that an order of spins or orbitals brings, so the crystal may be unstable against one.", "The values with spin–orbit coupling rest on a further run, with no atom moved. All the others leave it out. In our tests on six compounds, our DFT code and VASP differed by 0.01 eV per atom on average in the coupling's effect on the formation energy.", "The hull is built from a list of measured and predicted phases of these elements, in the same method. Most of those were relaxed by a learned potential and then loosely by DFT, which in a few left the potential's cell as it was.", "In our tests the cohesive energies of 22 transition metals missed by 0.4 eV per atom on average, and a compound carries its elements' errors in proportion.", "The states at the Fermi level are averaged over about 0.1 eV.", "The formation energy is relative to bcc Ba, fcc Au, fcc Al and diamond Ge.", "Our list of phases has no other structure of this formula, so none was compared."], "structure": {"cell": {"a": 4.445, "c": 11.378}, "sites": [["Ba", "2a", 0, 0, 0], ["Au", "2a", 0, 0, 0.3586], ["Al", "4b", 0, 0.5, 0.2466], ["Ge", "2a", 0, 0, 0.6061]], "relaxed_in": "r²SCAN", "before_relaxation": {"source": "a calculated one from the Open Quantum Materials Database", "space_group": "I4mm", "cell": {"a": 4.495, "c": 11.301}, "sites": [["Ba", "2a", 0, 0, 0], ["Au", "2a", 0, 0, 0.3588], ["Al", "4b", 0, 0.5, 0.2457], ["Ge", "2a", 0, 0, 0.6041]]}}, "values": {"formation_energy_eV_per_atom": -0.609, "energy_above_hull_meV_per_atom": 0, "cohesive_energy_eV_per_atom": 3.91, "band_gap_eV": 0.0, "states_at_fermi_level_per_eV_per_atom": 0.28, "unenhanced_sommerfeld_coefficient_mJ_per_K2_per_mol_of_atoms": 0.67, "density_g_per_cm3": 6.81, "volume_Å3_per_atom": 22.48, "magnetic_order": "none", "formation_energy_with_spin_orbit_eV_per_atom": -0.628, "band_gap_with_spin_orbit_eV": 0.0, "states_at_fermi_level_with_spin_orbit_per_eV_per_atom": 0.27, "dimensions_of_bonding": 3, "is_polar": true, "nearest_neighbours_Å": {"Au–Al": 2.56, "Al–Ge": 2.74, "Ba–Ge": 3.37}, "neighbours": {"Ba": "4 Ge at 3.37 Å, 4 Au at 3.53 Å and 8 Al (4 at 3.58 and 4 at 3.64 Å)", "Au": "4 Al at 2.56 Å, 1 Ge at 2.82 Å and 4 Ba at 3.53 Å", "Al": "2 Au at 2.56 Å, 2 Ge at 2.74 Å, 4 Al at 3.14 Å and 4 Ba (2 at 3.58 and 2 at 3.64 Å) [distorted cuboctahedron]", "Ge": "4 Al at 2.74 Å, 1 Au at 2.82 Å and 4 Ba at 3.37 Å"}, "lowest_mixture_of_other_formulas": [{"formula": "Ba2Au5Al5", "space_group": "Amm2", "share_of_atoms": 0.48, "formation_energy_eV_per_atom": -0.685, "structure_is_by_analogy": true}, {"formula": "BaAl2Ge2", "space_group": "Pnma", "share_of_atoms": 0.4, "formation_energy_eV_per_atom": -0.495, "structure_is_from": "the Materials Project"}, {"formula": "BaAlGe", "space_group": "P-6m2", "share_of_atoms": 0.12, "formation_energy_eV_per_atom": -0.572, "structure_is_from": "the Materials Project"}], "energy_above_that_mixture_meV_per_atom": -13}, "notes_on_the_results": {"notes": ["The relaxed crystal is itself among the listed phases, one from OQMD.", "No moments survive from a start with parallel spins."]}, "run_times": {"relaxation_and_ground_state": ["The learned potential PET-MAD, first guess at the structure, which DFT may not use (5 atoms): 13 s on 4 vCPUs (AMD EPYC).", "Our DFT code, r²SCAN single point, 4 runs (5 atoms): from 7 s (288 k-points, light settings) to 13 s (864 k-points) on 4 vCPUs (AMD EPYC), summing to 38 s.", "Our DFT code, r²SCAN relaxation (5 atoms, 400 k-points, 6 steps): 21 s on 4 vCPUs (AMD EPYC).", "Our DFT code, r²SCAN single point with band energies (5 atoms, 400 k-points, bands at 184 k-points): 20 s on 4 vCPUs (AMD EPYC).", "Our DFT code, r²SCAN single point with density of states (5 atoms, 243 k-points, 1,944-point k-mesh for the density of states): 21 s on 4 vCPUs (AMD EPYC).", "Our DFT code, r²SCAN+SOC single point with density of states (5 atoms, 243 k-points, 1,944-point k-mesh for the density of states): 20 s on 16 vCPUs (AMD EPYC).", "Together these used 13 vCPU-minutes."]}}